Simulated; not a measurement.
{"formula": "Y2BiIrO8", "space_group": "Cmmm", "property": "altermagnetism and spin splitting", "method": {"name": "r²SCAN", "program": "dft", "known_error": "Its classing of a given order agreed with a second analysis for all 137 antiferromagnets in our tests, so it is as sure as the calculated order and structure."}, "notes": ["The values leave out spin–orbit coupling.", "The remaining notes are on the crystal's structure and ground state.", "The magnetic orders were compared without spin–orbit coupling, which is strong on Ir, and can change which is lowest.", "r²SCAN can choose the wrong magnetic order, or give one to a crystal that really has none."], "caution": "The crystal's structure or ground state is in some doubt; see the notes after the results.", "values": {"is_altermagnet": false, "largest_spin_moment_within_a_sphere_μB": 0.81}, "structure": {"cell": {"a": 6.93, "b": 7.125, "c": 6.652}, "sites": [["Y", "4k", 0, 0, 0.2552], ["Bi", "2b", 0.5, 0, 0], ["Ir", "2c", 0.5, 0, 0.5], ["O", "4g", 0.1991, 0, 0], ["O", "4h", 0.2258, 0, 0.5], ["O", "8n", 0, 0.3209, 0.2705]], "relaxed_in": "r²SCAN", "starting_structure": "a calculated one from the Alexandria database"}, "ground_state": {"method": "r²SCAN", "program": "dft", "energy_above_hull_meV_per_atom": 39, "magnetic_order": "antiferromagnetic"}, "notes_on_the_results": {"notes": ["In the calculated order, spins are opposed in all of the Ir–Ir pairs at 4.97 Å and in all at 6.65 Å. The real crystal's pattern can be another.", "It isn't an altermagnet, since a translation takes one spin's atoms to the other's, which makes the two spins' bands the same at every k-point. None of the orders that were searched is one.", "The remaining notes are on the crystal's structure and ground state.", "Without a U, the gap in r²SCAN of a compound with moments on an open d shell can be several times too narrow."]}}